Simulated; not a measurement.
{"formula": "MgGeP2", "space_group": "I-42d", "property": "Seebeck coefficient against doping and temperature", "of": {"carriers": "holes"}, "method": {"name": "Boltzmann equation at a constant relaxation time, on r²SCAN's bands with spin–orbit coupling", "program": "The DFT code and BoltzTraP2 26.3.1", "known_error": "In our only tests with gaps over 1 eV in r²SCAN, on three oxides and TiCoSb, whose gaps reach 2.2 eV, it fell short of all 14 measured coefficients, typically by a third."}, "notes": ["BoltzTraP2 interpolated the bands from 253 k-points that symmetry leaves distinct, and misses further points near the edges by about 2 meV.", "Each mass is that of one parabolic band with as many holes and the same conductivity or Seebeck coefficient.", "The values without an axis are for grains of all orientations side by side.", "While one sign of carrier conducts, the coefficient depends on how the relaxation time changes with energy, and not on its length. The second set of values has scattering in proportion to the density of states, which in doped crystals missed measurements by more, nearly always falling short, and sometimes had the wrong sign.", "Doping only moves the Fermi level in the static crystal's bands, which is crude at 10²¹ per cm³. Phonon drag and polarons are left out, and whether the crystal can be so doped or so heated isn't calculated.", "The remaining notes are on the crystal's structure and ground state.", "The gap in r²SCAN is typically 20 to 30% too narrow, by our tests."], "caution": "Some of these results are doubtful; see the notes after them.", "values": {"net_doping_per_cm3": [1e+18, 1e+19, 1e+20, 1e+21], "seebeck_coefficient_microvolt_per_K": {"300 K": [423, 245, 138, 63], "600 K": [607, 413, 243, 115], "900 K": [702, 504, 315, 154]}, "seebeck_coefficient_with_scattering_by_density_of_states_microvolt_per_K": {"300 K": [311, 130, 33, 8], "600 K": [451, 258, 100, 23], "900 K": [548, 352, 170, 48]}, "seebeck_coefficient_by_axis_microvolt_per_K": {"a": {"300 K": [445, 266, 143, 62], "600 K": [618, 422, 246, 114], "900 K": [705, 507, 317, 153]}, "c": {"300 K": [396, 219, 128, 64], "600 K": [590, 398, 236, 116], "900 K": [696, 499, 312, 155]}}, "conductivity_over_relaxation_time_1e18_per_ohm_m_s": {"300 K": [0.057, 0.54, 4.4, 34], "600 K": [0.043, 0.42, 3.9, 31], "900 K": [0.034, 0.34, 3.2, 27]}, "conductivity_over_relaxation_time_by_axis_1e18_per_ohm_m_s": {"a": {"300 K": [0.046, 0.45, 4.3, 33], "600 K": [0.04, 0.4, 3.8, 30], "900 K": [0.032, 0.32, 3.1, 26]}, "c": {"300 K": [0.079, 0.7, 4.7, 37], "600 K": [0.049, 0.48, 4.2, 33], "900 K": [0.036, 0.36, 3.5, 28]}}, "undoped_seebeck_coefficient_microvolt_per_K": {"900 K": -222}, "undoped_seebeck_coefficient_with_scattering_by_density_of_states_microvolt_per_K": {"900 K": -98}, "undoped_seebeck_coefficient_by_axis_microvolt_per_K": {"a": {"900 K": -185}, "c": {"900 K": -282}}, "undoped_conductivity_over_relaxation_time_1e18_per_ohm_m_s": {"900 K": 0.00019}, "undoped_conductivity_over_relaxation_time_by_axis_1e18_per_ohm_m_s": {"a": {"900 K": 0.00017}, "c": {"900 K": 0.00022}}, "undoped_carriers_of_each_sign_per_cm3": {"900 K": 2200000000000000.0}, "fermi_level_below_the_valence_band_top_eV": {"300 K": [-0.05, 0.01, 0.11, 0.27], "600 K": [-0.2, -0.08, 0.06, 0.24], "900 K": [-0.38, -0.2, -0.02, 0.2]}, "conductivity_mass_in_electron_masses": {"300 K": [0.49, 0.53, 0.64, 0.82], "600 K": [0.66, 0.67, 0.72, 0.91], "900 K": [0.83, 0.84, 0.87, 1.1]}, "seebeck_mass_in_electron_masses": {"300 K": [0.58, 0.65, 1.2, 2.1], "600 K": [1.2, 1.2, 1.5, 2.1], "900 K": [1.7, 1.7, 1.8, 2.1]}, "highest_power_factor_over_relaxation_time_1e10_W_per_m_K2_s": {"300 K": 14, "600 K": 41, "900 K": 63}, "doping_at_that_power_factor_per_cm3": {"300 K": 1e+21, "600 K": 1e+21, "900 K": 1e+21}, "seebeck_coefficient_at_that_power_factor_microvolt_per_K": {"300 K": 63, "600 K": 115, "900 K": 154}, "with_a_coefficient_of_at_least_100_microvolt_per_K": {"highest_power_factor_over_relaxation_time_1e10_W_per_m_K2_s": {"300 K": 11}, "doping_at_that_power_factor_per_cm3": {"300 K": 3e+20}, "seebeck_coefficient_at_that_power_factor_microvolt_per_K": {"300 K": 101}}, "gap_of_these_bands_eV": 1.73}, "structure": {"cell": {"a": 5.766, "c": 10.611}, "sites": [["Mg", "4a", 0, 0, 0], ["Ge", "4b", 0, 0, 0.5], ["P", "8d", 0.2805, 0.25, 0.125]], "relaxed_in": "r²SCAN", "starting_structure": "a calculated one from the Materials Project"}, "ground_state": {"method": "r²SCAN", "program": "dft", "energy_above_hull_meV_per_atom": 4, "magnetic_order": "none"}, "notes_on_the_results": {"notes": ["The bands have a gap of 1.73 eV, against a gap of 1.73 eV without spin–orbit coupling.", "Within 0.3 eV of their top, the valence bands have maxima at Γ (one valley), at Γ (one valley, 0.21 eV lower) and at Γ (one valley, 0.26 eV lower).", "The undoped values hang on the gap, and the coefficient above all on the assumption that electrons and holes have the same relaxation time. At 900 K they hold only for a perfect crystal, since a real one's defects can outnumber so few carriers. At 900 K the coefficient can be tens of μV/K off, since the sums count no state over 18 kT from the Fermi level. At 300 and 600 K the gap is too wide for the sums to give them.", "The highest power factor is sought among the dopings of 10¹⁷ to 10²¹ per cm³ that give the coefficient the carriers' own sign, and leave the Fermi level within 0.5 eV of the gap. At 300, 600 and 900 K it is still rising at one of those limits. At 300 K its coefficient is under 100 μV/K in size, so the carriers' own conduction of heat would leave a poor thermoelectric."]}, "run_times": {"this_property": ["r²SCAN+SOC single point with band energies, 3 runs (8 atoms, 75 k-points): from 11 s (bands at 30 k-points) to 34 s (bands at 130 k-points) on 16 vCPUs (AMD EPYC), summing to 74 s.", "r²SCAN+SOC single point with band energies (8 atoms, 75 k-points, bands at 14 k-points): 20 s on 4 vCPUs (AMD EPYC).", "BoltzTraP2, band interpolation and Boltzmann transport (8 atoms, 18 bands, 253 irreducible k-points): 19 s on 4 vCPUs (AMD EPYC).", "BoltzTraP2, band interpolation and search for valleys (8 atoms, 18 bands, 253 irreducible k-points): 14 s on 4 vCPUs (AMD EPYC).", "Together these used 23 vCPU-minutes."]}}